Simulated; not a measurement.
{"formula": "IrAsTe", "space_group": "P2_1/c", "property": "Mössbauer parameters", "of": {"nucleus": "193Ir"}, "method": {"name": "r²SCAN", "program": "dft", "known_error": "These runs use's own PAW data, which differ from the ground state's."}, "notes": ["Spin–orbit coupling is left out, which can move the gradients at and beside Ir and Te. In our tests it moved some heavy elements' by next to nothing, and Bi's in Bi₂Se₃ by over half.", "Where the asymmetry is near 1, the signs and Vzz's axis say little."], "caution": "The crystal's structure or ground state is in some doubt; see the notes after the results.", "values": {"sites": {"Ir": {"isomer_shift_mm_per_s": -0.31, "quadrupole_splitting_mm_per_s": 1.24, "Vzz_1e21_V_per_m2": 6.96, "asymmetry": 0.99}}}, "structure": {"cell": {"a": 6.434, "b": 6.204, "c": 6.414, "beta": 104.33}, "sites": [["Ir", "4e", 0.2358, 0.0129, 0.2457], ["As", "4e", 0.134, 0.1303, 0.8641], ["Te", "4e", 0.3481, 0.624, 0.1519]], "relaxed_in": "r²SCAN", "starting_structure": "a calculated one from the Alexandria database"}, "ground_state": {"method": "r²SCAN", "program": "dft", "energy_above_hull_meV_per_atom": 7, "magnetic_order": "none"}, "notes_on_the_results": {"notes": ["The parameters are for atoms at rest. Velocities are for the γ ray of 73 keV. The splitting has the sign of eQVzz, for the ground level's tabulated quadrupole moment Q of +751 mb (Stone, IAEA, INDC(NDS)-0833, 2021).", "At Ir the asymmetry is so near 1 that the quadrupole splitting and Vzz have no sign.", "By Löwdin's projections in the DFT code, Ir's d orbitals hold 8.07 electrons, and dxy + dx²−y² − (dxz + dyz)/2 − dz² is −0.03, with z along the axis of Vzz. These counts move charge from anions to cations, so they compare only between sites with like neighbours, and to about 0.03 electron. A positive imbalance makes Vzz more positive, but uneven p orbitals, which aren't counted, often outweigh it.", "The isomer shift is against Ir metal, from the density at the nucleus by a straight line that is fitted to the measured shifts of 7 sites. So few sites make the known error itself unsure, and five of them are complex ions, which we calculated in salts of our own choice.", "The remaining notes are on the crystal's structure and ground state.", "The crystal lies 7 meV per atom above another structure of this formula, one from the Materials Project in space group P2_13.", "In r²SCAN, a gap as narrow as this crystal's is often half the real one, or less."]}, "run_times": {"this_property": ["r²SCAN single point with electric field gradients (12 atoms, 150 k-points): 26 s on 4 vCPUs (Intel Xeon).", "r²SCAN single point (12 atoms, 150 k-points): 40 s on 4 vCPUs (AMD EPYC).", "Together these used 4.4 vCPU-minutes."]}}